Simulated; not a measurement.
{"property": "adsorption energy", "adsorbate": "TaCl5", "adsorbate_name": "tantalum pentachloride", "adsorbate_formula": "Cl5Ta", "surface": "TiN(111), with a full layer of NH in the places of the next N", "series": ["Adsorption of compounds of Ta on TiN(111), with a full layer of NH in the places of the next N, changing the ligands", "Adsorption of the compounds MCl5 on TiN(111), with a full layer of NH in the places of the next N, changing the central atom M", "Adsorption of TaCl5 on NHx-ended nitrides, changing the nitride", "Adsorption of TaCl5 on TiN(111), changing how the surface is ended"], "definition": "The energy of the slab with one adsorbate, less those of the relaxed clean slab and the free adsorbate, so that a negative one means binding. It has no zero-point, thermal or spin–orbit term.", "method": "Plane-wave PAW DFT, with a dipole correction and Gaussian smearing of 0.2 eV, extrapolated to none. r²SCAN+rVV10 relaxed the slabs at a cutoff of 570 eV with a shifted 2×2 mesh, and their energies are single points with a shifted 3×3 mesh. rev-vdW-DF2 and vdW-DF2 each relaxed the lowest structure and its references again, with no search of its own (so a looser form may be lower in it) and with the slab scaled to its own lattice, at 510 eV (570 for vdW-DF2). The free adsorbate is in a box, at Γ with 0.01 eV of smearing. The DFT code's cutoffs are the middle of a smooth edge, and its single points have its search for lower electronic states. Its runs with the adsorbate are spin-polarised, with a free moment.", "slab": "The slab was cut from the bulk crystal, with 7 atomic layers, of which 4 are Ti. The lowest 3 are held at the bulk's places. A held layer of O covers its back. Its cell has 48 Ti, 48 N, 12 H and 12 O, and one adsorbate on one side, which is 1.08 per nm².", "search": "The learned potential PET-MAD with D3 and another learned potential proposed poses from 208 starts and 48 further moves. DFT took a few steps in 11 trials, and went on to relax 5. The search was for the whole molecule, and didn't look for its reactions, whose products may lie much lower. DFT also started from the structure that was found for NbCl5 on the same slab, with its metal replaced. Starts were put in contact, so a barrier may lie between the gas and a structure here.", "known_errors": "This sort of face wasn't checked against measurements. On others r²SCAN+rVV10 mostly bound small adsorbates too strongly, with mean errors of 23% for atoms, radicals and CO on bare metals, 31% for other molecules there and 41% on bare conducting compounds. Against the RPA on its own structures, on Cu, Ru, Mo and TiN, r²SCAN+rVV10 bound molecules more strongly by 0.42 eV on average (44%, in 38 cases), and atoms and radicals by 0.45 eV (12%, in 17). rev-vdW-DF2 did so by 21% and 13%. In 70 random cases, two searches that were at least as thorough as this one differed by over 0.05 eV in five (by up to 1.2 eV, or about 50%), and in a sixth only one of them found a minimum with the molecule whole. So a lower structure is missed in a few per cent or more. In 25 cases, 1.3 to 2 times the area moved the energy by 0.02 eV on average (1%), and 0.19 at most. On ten metallic faces two more held layers moved CO's and O's energies by 0.06 eV on average (2%), and by 0.13 at most.", "notes": ["The full, ordered layer is an idealised ending."], "adsorption_energy_eV": {"r²SCAN+rVV10": -1.19, "rev-vdW-DF2": -0.95, "vdW-DF2": -1.02}, "agreement": "The 3 functionals agree on the sign. They span 0.24 eV, or 20% of r²SCAN+rVV10's value.", "log10_of_the_desorption_rate_per_s": {"about": "Only an estimate, which takes the binding energy for the barrier. Its prefactor of 1e16 per second is assumed, and could be off by two or three powers of ten. Each 0.1 eV of error in the energy is about another, and r²SCAN+rVV10 mostly binds too strongly, so the true rate is probably higher, and may lie outside the range. A reaction may come first.", "150 °C": {"r²SCAN+rVV10": 2, "range_over_the_functionals": [2, 5]}, "300 °C": {"r²SCAN+rVV10": 6, "range_over_the_functionals": [6, 8]}}, "in_r²SCAN+rVV10": {"geometry": {"about": "A bond here is a distance within 0.4 Å of the sum of two covalent radii, or 0.3 Å with H.", "binding": "No atom of it is within bonding distance of the surface, and it has no ordinary hydrogen bond.", "pair_that_comes_nearest_to_a_bond_ang": {"adsorbate Ta to surface H": 3.2}, "height_of_its_lowest_Cl_over_the_outermost_N_ang": 3.13, "its_most_changed_bonds_free_and_adsorbed_ang": {"Ta–Cl": [[2.267, 2.355], [2.267, 2.355], [2.319, 2.355], [2.319, 2.354]]}, "largest_move_in_the_slab_but_for_H_ang": {"Ti": 0.02}, "shortest_distance_to_its_periodic_images_ang": 6.03}, "parts_of_the_energy_eV": {"straining_the_slab": 0.05, "straining_the_adsorbate": 0.21, "between_its_periodic_images_without_the_slab": -0.01, "joining_the_two_in_those_shapes": -1.44}, "rVV10's_term_within_the_whole_eV": -0.48, "bader_charges_e": {"net_on_the_adsorbate's_atoms": -0.59}, "dipole_of_the_free_adsorbate_debye": 0.01, "work_function_clean_and_covered_eV": [2.49, 4.32], "moments_muB": {"free_adsorbate": 0.0, "clean_slab": 0.0, "slab_with_the_adsorbate": 0.68, "of_which_on_the_adsorbate_by_hirshfeld": 0.67}, "vibrations": {"about": "Harmonic and unscaled. The slab is fixed. Modes against the surface are rough, and those under 100 cm⁻¹ aren't listed.", "free_per_cm": [406, 405, 405, 365, 332, 188, 187, 167, 141, 141], "adsorbed_per_cm": [426, 335, 333, 332, 297, 186, 156, 154, 133, 116, 115], "change_of_zero_point_energy_on_adsorption_eV": 0.0}, "structure": {"about": "In Å, from the slab's nearest atom, with z along the outward normal.", "cell_ang": [[10.347, 0.0, 0.0], [-5.174, 8.961, 0.0], [0.0, 0.0, 31.0]], "adsorbate": ["Ta -1.40 -0.74 2.79", "Cl -1.41 -0.72 5.02", "Cl -3.60 -0.21 2.14", "Cl 0.81 -1.27 2.16", "Cl -1.92 -2.94 2.14", "Cl -0.87 1.46 2.13"], "nearest_atoms_of_the_slab": ["H 0.00 0.00 0.00", "H -2.77 -1.59 0.00", "H -0.11 2.89 0.01", "H -5.22 -0.06 0.01", "H 2.43 -1.52 0.01", "H -2.67 -4.47 0.02", "H -2.68 1.44 0.02", "H -0.12 -2.99 0.01", "N -0.10 -0.03 -1.01", "N -2.69 -1.53 -1.01", "N -0.10 2.95 -1.01", "N -5.27 -0.03 -1.00", "N 2.49 -1.52 -1.00", "N -2.69 -4.51 -1.00", "N -2.69 1.46 -1.00", "N -0.10 -3.02 -1.00", "H 2.45 1.44 0.02", "H -5.25 -3.00 0.02"]}}, "as_the_other_functionals_relaxed_it": {"rev-vdW-DF2": {"lattice_longer_by_percent": 0.1, "binding": "No atom of it is within bonding distance of the surface. It accepts 2 hydrogen bonds.", "distance_from_its_Ta_to_H_ang": 3.19}, "vdW-DF2": {"lattice_longer_by_percent": 2.5, "binding": "No atom of it is within bonding distance of the surface. It accepts 1 hydrogen bond.", "distance_from_its_Ta_to_H_ang": 3.29}}, "orbital_levels_from_the_vacuum_eV": {"about": "An empty level within 1.2 eV of the vacuum is left out.", "r²SCAN+rVV10": {"free_adsorbate": {"highest_filled": -8.12, "lowest_empty": -4.33}}}, "runs_below": "They are those on the slab with its adsorbate, and any that ran out of memory. The references' had like inputs, and are left out with their warnings. The first steps were stopped after six on purpose, which the DFT code can call a failure.", "run_times": ["relaxations with a learned potential, and not DFT (126 atoms): 29 s on one shared H100.", "search for poses with the learned potential PET-MAD-S 1.6.0 and D3 (126 atoms): 1,232 s on 16 vCPUs (AMD EPYC).", "r²SCAN+rVV10 first steps from several poses in the DFT code, 3 runs (126 atoms): 655 to 1,522 s each on 8 vCPUs (AMD EPYC).", "r²SCAN+rVV10 relaxation, 5 runs (126 atoms): 104 to 782 s each on 8 vCPUs (AMD EPYC).", "run in the DFT code that needed more memory, 3 runs: 398 to 411 s each on 8 vCPUs (AMD EPYC, Intel Xeon).", "r²SCAN+rVV10 forces at displaced structures, for vibrations, in the DFT code (126 atoms): 2,746 s on 16 vCPUs (AMD EPYC).", "run in the DFT code that needed more memory: 695 s on 16 vCPUs (AMD EPYC).", "r²SCAN+rVV10 single point (126 atoms): 491 s on 32 vCPUs (AMD EPYC).", "rev-vdW-DF2 relaxation (126 atoms): 1,398 s on 8 vCPUs (Intel Xeon).", "rev-vdW-DF2 single point (126 atoms): 348 s on 16 vCPUs (AMD EPYC).", "vdW-DF2 relaxation (126 atoms): 414 s on 16 vCPUs (AMD EPYC).", "vdW-DF2 single point (126 atoms): 456 s on 16 vCPUs (AMD EPYC)."]}